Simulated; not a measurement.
{"material": "amorphous In₀.₇Ti₀.₃O₁.₂N₀.₃ on 4H-SiC", "family": "amorphous insulators on GaN and silicon carbide", "design": {"channel": "4H-SiC", "host": "In", "guest": "Ti", "share": 0.3, "nitrogen": 0.2}, "what": "one periodic stack of amorphous In₀.₇Ti₀.₃O₁.₂N₀.₃ and 4H-SiC(0001), with two interfaces", "formula": "In31Ti13C120H24N15O62Si120", "method": "Quenched from the melt with the learned potential PET-MAD, and partly relaxed in r²SCAN with the channel's inner planes held. The barriers use this stack's line-up, HSE06 edges for the channel, and dielectric-dependent PBE0 edges for the vibrating glass. The channel is two mirrored halves, whose backs are capped with hydrogen and face each other across a gap.", "check_against_measurements": {"summary": "Barriers for holes were compared with 18 photoemission values from three groups, mostly of simple oxides on GaN. A change of insulator within one group's values was 0.63 eV off, against 1.03 eV for predicting no change, but among the metal oxides alone it was hardly better than predicting no change. Barriers for electrons failed the same check (1.6 eV off, no better than no change), and oxynitrides, the interface's own dipole and the other properties are unchecked.", "properties": {"barrier for holes": {"bar": "missed, with an error in a change of 0.63 eV, where 0.5 was allowed and predicting no change gives 1.03", "least_change_taken_as_resolved": "0.65 eV"}}, "failed": {"barrier for electrons": "an error in a change of 1.63 eV, against a bar of 0.50 and 1.60 for predicting no change"}}, "known_limit": "Against 12 measured cases on GaN and SiC, ten of this method's conduction edges were within about 0.8 eV, as often high as low. MgO's was about 3 eV too low, and that of an oxide of Al and Ti 1.5 eV too high. So a change in the barrier for electrons between insulators was no better than predicting none.", "caveats": ["By our own rule, a cell is partly crystallised if its cations' strongest Bragg peak is over half a perfect crystal's. Glassy ones have 0.15 to 0.4 of it, and some lie between.", "The hybrid's gaps of these glasses can miss those of real films by about 2 eV either way. Silica's is 9.9 eV against a measured 8.9 (Afanas'ev and Stesmans, 2000), and MgO's barriers on GaN are 2.3 eV for holes and 0.1 for electrons, against a measured 1.2 and 2.8 (Supardan and colleagues, 2019)."], "quench_ps": 13.8, "partly_crystallised": false, "strongest_bragg_peak_of_the_cations": 0.303, "barriers_ev": {"electrons": -1.74, "holes": 1.351}, "r2scan_gap_at_one_k_point_ev": 0.677, "largest_force_left_ev_angstrom": 0.104, "structure_from_learned_potential": {"lattice_angstrom": [[9.228, 5.328, 0.0], [-9.228, 5.328, 0.0], [0.0, 0.0, 45.771]], "sites_fractional": [["Si", 0.9914, 0.4939, 0.6007], ["Si", 0.164, 0.8315, 0.5994], ["Si", 0.9989, 0.9987, 0.5987], ["Si", 0.1623, 0.3301, 0.5988], ["Si", 0.3287, 0.6638, 0.5993], ["Si", 0.3306, 0.1677, 0.599], ["Si", 0.4976, 0.5027, 0.599], ["Si", 0.6668, 0.8318, 0.5984], ["Si", 0.4979, 0.9968, 0.5994], ["Si", 0.6641, 0.3349, 0.5998], ["Si", 0.831, 0.6633, 0.6001], ["Si", 0.8304, 0.1619, 0.5991], ["C", 0.1615, 0.6633, 0.5861], ["C", 0.3315, 0.9988, 0.5857], ["C", 0.1639, 0.1649, 0.5845], ["C", 0.3286, 0.4985, 0.5852], ["C", 0.4979, 0.8304, 0.5853], ["C", 0.4979, 0.3337, 0.5852], ["C", 0.667, 0.6666, 0.585], ["C", 0.8325, 0.998, 0.5846], ["C", 0.6643, 0.1658, 0.5861], ["C", 0.8302, 0.4983, 0.5851], ["C", 0.998, 0.8314, 0.5857], ["C", 0.9959, 0.3307, 0.5854], ["Si", 0.1654, 0.6658, 0.5444], ["Si", 0.333, 0.9998, 0.5442], ["Si", 0.1662, 0.1664, 0.5437], ["Si", 0.3323, 0.4997, 0.544], ["Si", 0.4995, 0.8326, 0.544], ["Si", 0.4998, 0.3335, 0.5441], ["Si", 0.667, 0.6665, 0.544], ["Si", 0.8334, 0.9998, 0.5437], ["Si", 0.6663, 0.1668, 0.5444], ["Si", 0.8328, 0.4998, 0.5442], ["Si", 0.9995, 0.8328, 0.5442], ["Si", 0.9992, 0.3331, 0.5442], ["C", 0.1667, 0.5, 0.5301], ["C", 0.3333, 0.8333, 0.5301], ["C", 0.1667, 1.0, 0.5301], ["C", 0.3333, 0.3333, 0.5301], ["C", 0.5, 0.6667, 0.5301], ["C", 0.5, 0.1667, 0.5301], ["C", 0.6667, 0.5, 0.5301], ["C", 0.8333, 0.8333, 0.5301], ["C", 0.6667, 1.0, 0.5301], ["C", 0.8333, 0.3333, 0.5301], ["C", 0.0, 0.6667, 0.5301], ["C", 0.0, 0.1667, 0.5301], ["Si", 0.1667, 0.5, 0.4887], ["Si", 0.3333, 0.8333, 0.4887], ["Si", 0.1667, 1.0, 0.4887], ["Si", 0.3333, 0.3333, 0.4887], ["Si", 0.5, 0.6667, 0.4887], ["Si", 0.5, 0.1667, 0.4887], ["Si", 0.6667, 0.5, 0.4887], ["Si", 0.8333, 0.8333, 0.4887], ["Si", 0.6667, 1.0, 0.4887], ["Si", 0.8333, 0.3333, 0.4887], ["Si", 0.0, 0.6667, 0.4887], ["Si", 0.0, 0.1667, 0.4887], ["C", 0.1667, 0.6667, 0.4749], ["C", 0.3333, 0.0, 0.4749], ["C", 0.1667, 0.1667, 0.4749], ["C", 0.3333, 0.5, 0.4749], ["C", 0.5, 0.8333, 0.4749], ["C", 0.5, 0.3333, 0.4749], ["C", 0.6667, 0.6667, 0.4749], ["C", 0.8333, 0.0, 0.4749], ["C", 0.6667, 0.1667, 0.4749], ["C", 0.8333, 0.5, 0.4749], ["C", 0.0, 0.8333, 0.4749], ["C", 0.0, 0.3333, 0.4749], ["Si", 0.1667, 0.6667, 0.4337], ["Si", 0.3333, 0.0, 0.4337], ["Si", 0.1667, 0.1667, 0.4337], ["Si", 0.3333, 0.5, 0.4337], ["Si", 0.5, 0.8333, 0.4337], ["Si", 0.5, 0.3333, 0.4337], ["Si", 0.6667, 0.6667, 0.4337], ["Si", 0.8333, 0.0, 0.4337], ["Si", 0.6667, 0.1667, 0.4337], ["Si", 0.8333, 0.5, 0.4337], ["Si", 0.0, 0.8333, 0.4337], ["Si", 0.0, 0.3333, 0.4337], ["C", 1.0, 0.5, 0.4201], ["C", 0.1667, 0.8333, 0.4201], ["C", 0.0, 0.0, 0.4201], ["C", 0.1667, 0.3333, 0.4201], ["C", 0.3333, 0.6667, 0.4201], ["C", 0.3333, 0.1667, 0.4201], ["C", 0.5, 0.5, 0.4201], ["C", 0.6667, 0.8333, 0.4201], ["C", 0.5, 1.0, 0.4201], ["C", 0.6667, 0.3333, 0.4201], ["C", 0.8333, 0.6667, 0.4201], ["C", 0.8333, 0.1667, 0.4201], ["Si", 1.0, 0.5, 0.3787], ["Si", 0.1667, 0.8333, 0.3787], ["Si", 0.0, 0.0, 0.3787], ["Si", 0.1667, 0.3333, 0.3787], ["Si", 0.3333, 0.6667, 0.3787], ["Si", 0.3333, 0.1667, 0.3787], ["Si", 0.5, 0.5, 0.3787], ["Si", 0.6667, 0.8333, 0.3787], ["Si", 0.5, 1.0, 0.3787], ["Si", 0.6667, 0.3333, 0.3787], ["Si", 0.8333, 0.6667, 0.3787], ["Si", 0.8333, 0.1667, 0.3787], ["C", 0.1667, 0.6667, 0.3649], ["C", 0.3333, 0.0, 0.3649], ["C", 0.1667, 0.1667, 0.3649], ["C", 0.3333, 0.5, 0.3649], ["C", 0.5, 0.8333, 0.3649], ["C", 0.5, 0.3333, 0.3649], ["C", 0.6667, 0.6667, 0.3649], ["C", 0.8333, 0.0, 0.3649], ["C", 0.6667, 0.1667, 0.3649], ["C", 0.8333, 0.5, 0.3649], ["C", 0.0, 0.8333, 0.3649], ["C", 0.0, 0.3333, 0.3649], ["H", 0.1667, 0.6667, 0.3415], ["H", 0.3333, 0.0, 0.3415], ["H", 0.1667, 0.1667, 0.3415], ["H", 0.3333, 0.5, 0.3415], ["H", 0.5, 0.8333, 0.3415], ["H", 0.5, 0.3333, 0.3415], ["H", 0.6667, 0.6667, 0.3415], ["H", 0.8333, 0.0, 0.3415], ["H", 0.6667, 0.1667, 0.3415], ["H", 0.8333, 0.5, 0.3415], ["H", 0.0, 0.8333, 0.3415], ["H", 0.0, 0.3333, 0.3415], ["Si", 0.0021, 0.5019, 0.999], ["Si", 0.1687, 0.8352, 0.0005], ["Si", 0.0021, 0.0036, 0.9998], ["Si", 0.1715, 0.3386, 0.9986], ["Si", 0.3366, 0.6717, 0.9999], ["Si", 0.3352, 0.1705, 0.9992], ["Si", 0.504, 0.5057, 0.0003], ["Si", 0.6696, 0.835, 0.0009], ["Si", 0.5052, 0.0062, 0.001], ["Si", 0.6699, 0.3361, 0.9994], ["Si", 0.8355, 0.6683, 0.0007], ["Si", 0.8339, 0.1691, 0.9996], ["C", 0.1679, 0.6686, 0.0139], ["C", 0.3352, 0.0035, 0.0135], ["C", 0.1691, 0.1702, 0.0132], ["C", 0.3363, 0.5042, 0.0134], ["C", 0.5037, 0.8378, 0.014], ["C", 0.5024, 0.3364, 0.013], ["C", 0.6692, 0.669, 0.0146], ["C", 0.8355, 0.0032, 0.0137], ["C", 0.67, 0.1713, 0.0141], ["C", 0.8352, 0.501, 0.0137], ["C", 0.0029, 0.8368, 0.0136], ["C", 0.0026, 0.3351, 0.0126], ["Si", 0.1666, 0.6667, 0.0549], ["Si", 0.3334, 0.0006, 0.0549], ["Si", 0.1671, 0.1674, 0.0546], ["Si", 0.3336, 0.5006, 0.0547], ["Si", 0.5005, 0.834, 0.0551], ["Si", 0.5004, 0.3338, 0.0546], ["Si", 0.6668, 0.6668, 0.0553], ["Si", 0.8338, 0.0007, 0.0549], ["Si", 0.6674, 0.1677, 0.0551], ["Si", 0.8336, 0.4999, 0.0548], ["Si", 0.0006, 0.834, 0.0549], ["Si", 0.0006, 0.3337, 0.0543], ["C", 0.1667, 0.5, 0.0686], ["C", 0.3333, 0.8333, 0.0686], ["C", 0.1667, 1.0, 0.0686], ["C", 0.3333, 0.3333, 0.0686], ["C", 0.5, 0.6667, 0.0686], ["C", 0.5, 0.1667, 0.0686], ["C", 0.6667, 0.5, 0.0686], ["C", 0.8333, 0.8333, 0.0686], ["C", 0.6667, 1.0, 0.0686], ["C", 0.8333, 0.3333, 0.0686], ["C", 0.0, 0.6667, 0.0686], ["C", 0.0, 0.1667, 0.0686], ["Si", 0.1667, 0.5, 0.11], ["Si", 0.3333, 0.8333, 0.11], ["Si", 0.1667, 1.0, 0.11], ["Si", 0.3333, 0.3333, 0.11], ["Si", 0.5, 0.6667, 0.11], ["Si", 0.5, 0.1667, 0.11], ["Si", 0.6667, 0.5, 0.11], ["Si", 0.8333, 0.8333, 0.11], ["Si", 0.6667, 1.0, 0.11], ["Si", 0.8333, 0.3333, 0.11], ["Si", 0.0, 0.6667, 0.11], ["Si", 0.0, 0.1667, 0.11], ["C", 0.1667, 0.6667, 0.1238], ["C", 0.3333, 0.0, 0.1238], ["C", 0.1667, 0.1667, 0.1238], ["C", 0.3333, 0.5, 0.1238], ["C", 0.5, 0.8333, 0.1238], ["C", 0.5, 0.3333, 0.1238], ["C", 0.6667, 0.6667, 0.1238], ["C", 0.8333, 0.0, 0.1238], ["C", 0.6667, 0.1667, 0.1238], ["C", 0.8333, 0.5, 0.1238], ["C", 0.0, 0.8333, 0.1238], ["C", 0.0, 0.3333, 0.1238], ["Si", 0.1667, 0.6667, 0.165], ["Si", 0.3333, 0.0, 0.165], ["Si", 0.1667, 0.1667, 0.165], ["Si", 0.3333, 0.5, 0.165], ["Si", 0.5, 0.8333, 0.165], ["Si", 0.5, 0.3333, 0.165], ["Si", 0.6667, 0.6667, 0.165], ["Si", 0.8333, 0.0, 0.165], ["Si", 0.6667, 0.1667, 0.165], ["Si", 0.8333, 0.5, 0.165], ["Si", 0.0, 0.8333, 0.165], ["Si", 0.0, 0.3333, 0.165], ["C", 1.0, 0.5, 0.1787], ["C", 0.1667, 0.8333, 0.1787], ["C", 0.0, 0.0, 0.1787], ["C", 0.1667, 0.3333, 0.1787], ["C", 0.3333, 0.6667, 0.1787], ["C", 0.3333, 0.1667, 0.1787], ["C", 0.5, 0.5, 0.1787], ["C", 0.6667, 0.8333, 0.1787], ["C", 0.5, 1.0, 0.1787], ["C", 0.6667, 0.3333, 0.1787], ["C", 0.8333, 0.6667, 0.1787], ["C", 0.8333, 0.1667, 0.1787], ["Si", 1.0, 0.5, 0.22], ["Si", 0.1667, 0.8333, 0.22], ["Si", 0.0, 0.0, 0.22], ["Si", 0.1667, 0.3333, 0.22], ["Si", 0.3333, 0.6667, 0.22], ["Si", 0.3333, 0.1667, 0.22], ["Si", 0.5, 0.5, 0.22], ["Si", 0.6667, 0.8333, 0.22], ["Si", 0.5, 1.0, 0.22], ["Si", 0.6667, 0.3333, 0.22], ["Si", 0.8333, 0.6667, 0.22], ["Si", 0.8333, 0.1667, 0.22], ["C", 0.1667, 0.6667, 0.2338], ["C", 0.3333, 0.0, 0.2338], ["C", 0.1667, 0.1667, 0.2338], ["C", 0.3333, 0.5, 0.2338], ["C", 0.5, 0.8333, 0.2338], ["C", 0.5, 0.3333, 0.2338], ["C", 0.6667, 0.6667, 0.2338], ["C", 0.8333, 0.0, 0.2338], ["C", 0.6667, 0.1667, 0.2338], ["C", 0.8333, 0.5, 0.2338], ["C", 0.0, 0.8333, 0.2338], ["C", 0.0, 0.3333, 0.2338], ["H", 0.1667, 0.6667, 0.2572], ["H", 0.3333, 0.0, 0.2572], ["H", 0.1667, 0.1667, 0.2572], ["H", 0.3333, 0.5, 0.2572], ["H", 0.5, 0.8333, 0.2572], ["H", 0.5, 0.3333, 0.2572], ["H", 0.6667, 0.6667, 0.2572], ["H", 0.8333, 0.0, 0.2572], ["H", 0.6667, 0.1667, 0.2572], ["H", 0.8333, 0.5, 0.2572], ["H", 0.0, 0.8333, 0.2572], ["H", 0.0, 0.3333, 0.2572], ["O", 0.8279, 0.1427, 0.6346], ["Ti", 0.6244, 0.2208, 0.7239], ["O", 0.2994, 0.3219, 0.6859], ["In", 0.6611, 0.6683, 0.7045], ["N", 0.3521, 0.8446, 0.9069], ["N", 0.1867, 0.3297, 0.8571], ["Ti", 0.8129, 0.9868, 0.6631], ["In", 0.3529, 0.5246, 0.8355], ["N", 0.7851, 0.3331, 0.694], ["In", 0.4889, 0.356, 0.6588], ["Ti", 0.8168, 0.4936, 0.6659], ["N", 0.8318, 0.6691, 0.9636], ["In", 0.8297, 0.0005, 0.936], ["In", 0.3143, 0.1773, 0.7207], ["N", 0.3414, 0.6885, 0.9629], ["O", 0.7358, 0.3806, 0.8238], ["O", 0.6528, 0.9889, 0.9139], ["In", 0.6947, 0.1925, 0.9308], ["Ti", 0.3498, 0.8508, 0.9469], ["In", 0.9529, 0.4868, 0.7232], ["N", 0.6741, 0.9782, 0.6871], ["O", 0.7913, 0.2806, 0.751], ["O", 0.2365, 0.8601, 0.8507], ["In", 0.5099, 0.3432, 0.9365], ["O", 0.6644, 0.5326, 0.9137], ["In", 0.9857, 0.8825, 0.8806], ["O", 0.3413, 0.3575, 0.9137], ["N", 0.1174, 0.4668, 0.6961], ["O", 0.6742, 0.8421, 0.6343], ["Ti", 0.694, 0.6792, 0.9414], ["O", 0.9175, 0.9884, 0.8504], ["Ti", 0.1825, 0.5957, 0.7775], ["O", 0.8567, 0.1691, 0.8238], ["In", 0.9467, 0.3093, 0.6661], ["O", 0.0002, 0.5004, 0.9637], ["O", 0.8383, 0.6596, 0.6358], ["O", 0.1192, 0.4043, 0.7892], ["O", 0.233, 0.9734, 0.7412], ["O", 0.8184, 0.159, 0.9638], ["O", 0.4762, 0.1778, 0.6933], ["O", 0.5264, 0.1996, 0.9063], ["O", 0.1694, 0.0269, 0.684], ["O", 0.1648, 0.8322, 0.6361], ["O", 0.4209, 0.2107, 0.8516], ["O", 0.453, 0.4601, 0.8004], ["Ti", 0.645, 0.6343, 0.8806], ["In", 0.4342, 0.2549, 0.7959], ["In", 0.4615, 0.605, 0.769], ["N", 0.9731, 0.6438, 0.6891], ["Ti", 0.1836, 0.6848, 0.8752], ["O", 0.5158, 0.517, 0.964], ["Ti", 0.7313, 0.9686, 0.84], ["O", 0.665, 0.3266, 0.9632], ["In", 0.4955, 0.8122, 0.6629], ["O", 0.336, 0.1776, 0.963], ["N", 0.974, 0.4841, 0.638], ["O", 0.8199, 0.8197, 0.9134], ["O", 0.8326, 0.8462, 0.6859], ["O", 0.671, 0.88, 0.8056], ["O", 0.3249, 0.6681, 0.6354], ["O", 0.4922, 0.984, 0.6352], ["In", 0.1618, 0.1642, 0.935], ["In", 0.3422, 0.0152, 0.8842], ["O", 0.5188, 0.1151, 0.803], ["O", 0.9997, 0.9985, 0.6351], ["In", 0.1515, 0.6422, 0.6643], ["O", 0.0515, 0.5613, 0.8484], ["N", 0.2988, 0.6265, 0.7434], ["O", 0.4978, 0.5172, 0.6337], ["O", 0.6476, 0.7997, 0.8643], ["In", 0.0955, 0.2313, 0.7639], ["O", 0.5234, 0.6796, 0.9115], ["Ti", 0.1592, 0.1768, 0.6604], ["O", 0.8954, 0.0448, 0.7582], ["Ti", 0.2862, 0.4846, 0.7087], ["O", 0.2792, 0.3482, 0.7394], ["N", 0.6574, 0.7463, 0.747], ["O", 0.3679, 0.6708, 0.8043], ["Ti", 0.3177, 0.2762, 0.8749], ["N", 0.5754, 0.0007, 0.8558], ["O", 0.018, 0.5842, 0.7638], ["In", 0.3122, 0.5296, 0.9322], ["O", 0.5045, 0.0124, 0.9649], ["O", 0.9913, 0.1721, 0.913], ["O", 0.987, 0.1434, 0.6807], ["O", 0.0542, 0.7367, 0.8984], ["O", 0.0016, 0.0107, 0.9639], ["In", 0.0615, 0.1697, 0.8264], ["O", 0.6779, 0.8272, 0.9651], ["In", 0.6394, 0.234, 0.8601], ["In", 0.7119, 0.9703, 0.7309], ["O", 0.3578, 0.6916, 0.8629], ["O", 0.5165, 0.2769, 0.7483], ["O", 0.2595, 0.8136, 0.7864], ["O", 0.4921, 0.4847, 0.8638], ["O", 0.9405, 0.7723, 0.8001], ["O", 0.6648, 0.3489, 0.6355], ["In", 0.7463, 0.2319, 0.7939], ["O", 0.3256, 0.8318, 0.6868], ["O", 0.5495, 0.0263, 0.7388], ["O", 0.1525, 0.5326, 0.9046], ["O", 0.6559, 0.4947, 0.6865], ["N", 0.1869, 0.1335, 0.7938], ["In", 0.8097, 0.839, 0.7807], ["O", 0.1496, 0.3122, 0.6345], ["O", 0.81, 0.3027, 0.8916], ["N", 0.3201, 0.1699, 0.6363], ["O", 0.4548, 0.6322, 0.6917], ["O", 0.8171, 0.6762, 0.861], ["N", 0.1875, 0.0801, 0.8927], ["In", 0.3346, 0.8494, 0.7335], ["In", 0.1465, 0.922, 0.7832], ["In", 0.9957, 0.8272, 0.6659], ["O", 0.1872, 0.3452, 0.963], ["In", 0.3479, 0.0145, 0.6615], ["O", 0.1754, 0.8341, 0.9639], ["In", 0.8954, 0.5962, 0.8287], ["In", 0.9894, 0.6528, 0.9387], ["Ti", 0.5206, 0.839, 0.8898], ["In", 0.0155, 0.3342, 0.8842], ["In", 0.4122, 0.8886, 0.8212]]}, "structure_after_r2scan": {"lattice_angstrom": [[9.228, 5.328, 0.0], [-9.228, 5.328, 0.0], [0.0, 0.0, 45.771]], "sites_fractional": [["Si", 0.992, 0.4925, 0.6002], ["Si", 0.1646, 0.8305, 0.599], ["Si", 0.9994, 0.9977, 0.5982], ["Si", 0.1634, 0.3294, 0.5981], ["Si", 0.3297, 0.6632, 0.5988], ["Si", 0.3311, 0.1666, 0.5986], ["Si", 0.4986, 0.5026, 0.5986], ["Si", 0.6673, 0.8312, 0.5978], ["Si", 0.4986, 0.9959, 0.599], ["Si", 0.665, 0.3341, 0.5993], ["Si", 0.8314, 0.6623, 0.5996], ["Si", 0.831, 0.1609, 0.5986], ["C", 0.1621, 0.6625, 0.586], ["C", 0.332, 0.9979, 0.5856], ["C", 0.1643, 0.1641, 0.5844], ["C", 0.3295, 0.4978, 0.585], ["C", 0.4985, 0.8298, 0.5852], ["C", 0.4985, 0.3332, 0.5852], ["C", 0.6676, 0.6659, 0.5849], ["C", 0.8331, 0.9973, 0.5845], ["C", 0.6649, 0.1651, 0.5861], ["C", 0.8308, 0.4976, 0.5849], ["C", 0.9984, 0.8305, 0.5856], ["C", 0.9967, 0.3298, 0.5853], ["Si", 0.1654, 0.6655, 0.5442], ["Si", 0.3331, 0.9996, 0.544], ["Si", 0.1662, 0.1662, 0.5435], ["Si", 0.3325, 0.4995, 0.5438], ["Si", 0.4996, 0.8325, 0.5438], ["Si", 0.4999, 0.3334, 0.544], ["Si", 0.6672, 0.6664, 0.5438], ["Si", 0.8336, 0.9996, 0.5435], ["Si", 0.6663, 0.1667, 0.5442], ["Si", 0.8328, 0.4996, 0.5439], ["Si", 0.9995, 0.8326, 0.544], ["Si", 0.9993, 0.3329, 0.544], ["C", 0.1667, 0.5, 0.5301], ["C", 0.3333, 0.8333, 0.5301], ["C", 0.1667, 1.0, 0.5301], ["C", 0.3333, 0.3333, 0.5301], ["C", 0.5, 0.6667, 0.5301], ["C", 0.5, 0.1667, 0.5301], ["C", 0.6667, 0.5, 0.5301], ["C", 0.8333, 0.8333, 0.5301], ["C", 0.6667, 1.0, 0.5301], ["C", 0.8333, 0.3333, 0.5301], ["C", 0.0, 0.6667, 0.5301], ["C", 0.0, 0.1667, 0.5301], ["Si", 0.1667, 0.5, 0.4887], ["Si", 0.3333, 0.8333, 0.4887], ["Si", 0.1667, 1.0, 0.4887], ["Si", 0.3333, 0.3333, 0.4887], ["Si", 0.5, 0.6667, 0.4887], ["Si", 0.5, 0.1667, 0.4887], ["Si", 0.6667, 0.5, 0.4887], ["Si", 0.8333, 0.8333, 0.4887], ["Si", 0.6667, 1.0, 0.4887], ["Si", 0.8333, 0.3333, 0.4887], ["Si", 0.0, 0.6667, 0.4887], ["Si", 0.0, 0.1667, 0.4887], ["C", 0.1667, 0.6667, 0.4749], ["C", 0.3333, 0.0, 0.4749], ["C", 0.1667, 0.1667, 0.4749], ["C", 0.3333, 0.5, 0.4749], ["C", 0.5, 0.8333, 0.4749], ["C", 0.5, 0.3333, 0.4749], ["C", 0.6667, 0.6667, 0.4749], ["C", 0.8333, 0.0, 0.4749], ["C", 0.6667, 0.1667, 0.4749], ["C", 0.8333, 0.5, 0.4749], ["C", 0.0, 0.8333, 0.4749], ["C", 0.0, 0.3333, 0.4749], ["Si", 0.1667, 0.6667, 0.4337], ["Si", 0.3333, 0.0, 0.4337], ["Si", 0.1667, 0.1667, 0.4337], ["Si", 0.3333, 0.5, 0.4337], ["Si", 0.5, 0.8333, 0.4337], ["Si", 0.5, 0.3333, 0.4337], ["Si", 0.6667, 0.6667, 0.4337], ["Si", 0.8333, 0.0, 0.4337], ["Si", 0.6667, 0.1667, 0.4337], ["Si", 0.8333, 0.5, 0.4337], ["Si", 0.0, 0.8333, 0.4337], ["Si", 0.0, 0.3333, 0.4337], ["C", 1.0, 0.5, 0.4201], ["C", 0.1667, 0.8333, 0.4201], ["C", 0.0, 0.0, 0.4201], ["C", 0.1667, 0.3333, 0.4201], ["C", 0.3333, 0.6667, 0.4201], ["C", 0.3333, 0.1667, 0.4201], ["C", 0.5, 0.5, 0.4201], ["C", 0.6667, 0.8333, 0.4201], ["C", 0.5, 1.0, 0.4201], ["C", 0.6667, 0.3333, 0.4201], ["C", 0.8333, 0.6667, 0.4201], ["C", 0.8333, 0.1667, 0.4201], ["Si", 1.0, 0.5, 0.3787], ["Si", 0.1667, 0.8333, 0.3787], ["Si", 0.0, 0.0, 0.3787], ["Si", 0.1667, 0.3333, 0.3787], ["Si", 0.3333, 0.6667, 0.3787], ["Si", 0.3333, 0.1667, 0.3787], ["Si", 0.5, 0.5, 0.3787], ["Si", 0.6667, 0.8333, 0.3787], ["Si", 0.5, 1.0, 0.3787], ["Si", 0.6667, 0.3333, 0.3787], ["Si", 0.8333, 0.6667, 0.3787], ["Si", 0.8333, 0.1667, 0.3787], ["C", 0.1667, 0.6667, 0.3649], ["C", 0.3333, 0.0, 0.3649], ["C", 0.1667, 0.1667, 0.3649], ["C", 0.3333, 0.5, 0.3649], ["C", 0.5, 0.8333, 0.3649], ["C", 0.5, 0.3333, 0.3649], ["C", 0.6667, 0.6667, 0.3649], ["C", 0.8333, 0.0, 0.3649], ["C", 0.6667, 0.1667, 0.3649], ["C", 0.8333, 0.5, 0.3649], ["C", 0.0, 0.8333, 0.3649], ["C", 0.0, 0.3333, 0.3649], ["H", 0.1667, 0.6667, 0.3415], ["H", 0.3333, 0.0, 0.3415], ["H", 0.1667, 0.1667, 0.3415], ["H", 0.3333, 0.5, 0.3415], ["H", 0.5, 0.8333, 0.3415], ["H", 0.5, 0.3333, 0.3415], ["H", 0.6667, 0.6667, 0.3415], ["H", 0.8333, 0.0, 0.3415], ["H", 0.6667, 0.1667, 0.3415], ["H", 0.8333, 0.5, 0.3415], ["H", 0.0, 0.8333, 0.3415], ["H", 0.0, 0.3333, 0.3415], ["Si", 0.0007, 0.5001, 0.999], ["Si", 0.1673, 0.8341, 0.0006], ["Si", 0.001, 0.0025, 0.9998], ["Si", 0.17, 0.3371, 0.9988], ["Si", 0.3351, 0.6706, 0.0001], ["Si", 0.3339, 0.169, 0.9991], ["Si", 0.5025, 0.5044, 0.0003], ["Si", 0.6685, 0.8339, 0.0009], ["Si", 0.5043, 0.0051, 0.0011], ["Si", 0.6693, 0.3349, 0.9996], ["Si", 0.8344, 0.6671, 0.0008], ["Si", 0.833, 0.1678, 0.9997], ["C", 0.1667, 0.6675, 0.0138], ["C", 0.3345, 0.0025, 0.0133], ["C", 0.1681, 0.169, 0.0131], ["C", 0.3352, 0.503, 0.0133], ["C", 0.5029, 0.8368, 0.0139], ["C", 0.5015, 0.3355, 0.0127], ["C", 0.6679, 0.6679, 0.0145], ["C", 0.8346, 0.0019, 0.0136], ["C", 0.6692, 0.1703, 0.014], ["C", 0.8345, 0.5002, 0.0137], ["C", 0.0018, 0.8359, 0.0135], ["C", 0.0016, 0.3339, 0.0127], ["Si", 0.1663, 0.6664, 0.0549], ["Si", 0.3332, 0.0004, 0.0549], ["Si", 0.1668, 0.1671, 0.0546], ["Si", 0.3334, 0.5005, 0.0548], ["Si", 0.5005, 0.8338, 0.0551], ["Si", 0.5002, 0.3336, 0.0546], ["Si", 0.6666, 0.6666, 0.0554], ["Si", 0.8336, 0.0005, 0.0549], ["Si", 0.6673, 0.1674, 0.0551], ["Si", 0.8334, 0.4996, 0.0549], ["Si", 0.0004, 0.8337, 0.055], ["Si", 0.0003, 0.3334, 0.0544], ["C", 0.1667, 0.5, 0.0686], ["C", 0.3333, 0.8333, 0.0686], ["C", 0.1667, 1.0, 0.0686], ["C", 0.3333, 0.3333, 0.0686], ["C", 0.5, 0.6667, 0.0686], ["C", 0.5, 0.1667, 0.0686], ["C", 0.6667, 0.5, 0.0686], ["C", 0.8333, 0.8333, 0.0686], ["C", 0.6667, 1.0, 0.0686], ["C", 0.8333, 0.3333, 0.0686], ["C", 0.0, 0.6667, 0.0686], ["C", 0.0, 0.1667, 0.0686], ["Si", 0.1667, 0.5, 0.11], ["Si", 0.3333, 0.8333, 0.11], ["Si", 0.1667, 1.0, 0.11], ["Si", 0.3333, 0.3333, 0.11], ["Si", 0.5, 0.6667, 0.11], ["Si", 0.5, 0.1667, 0.11], ["Si", 0.6667, 0.5, 0.11], ["Si", 0.8333, 0.8333, 0.11], ["Si", 0.6667, 1.0, 0.11], ["Si", 0.8333, 0.3333, 0.11], ["Si", 0.0, 0.6667, 0.11], ["Si", 0.0, 0.1667, 0.11], ["C", 0.1667, 0.6667, 0.1238], ["C", 0.3333, 0.0, 0.1238], ["C", 0.1667, 0.1667, 0.1238], ["C", 0.3333, 0.5, 0.1238], ["C", 0.5, 0.8333, 0.1238], ["C", 0.5, 0.3333, 0.1238], ["C", 0.6667, 0.6667, 0.1238], ["C", 0.8333, 0.0, 0.1238], ["C", 0.6667, 0.1667, 0.1238], ["C", 0.8333, 0.5, 0.1238], ["C", 0.0, 0.8333, 0.1238], ["C", 0.0, 0.3333, 0.1238], ["Si", 0.1667, 0.6667, 0.165], ["Si", 0.3333, 0.0, 0.165], ["Si", 0.1667, 0.1667, 0.165], ["Si", 0.3333, 0.5, 0.165], ["Si", 0.5, 0.8333, 0.165], ["Si", 0.5, 0.3333, 0.165], ["Si", 0.6667, 0.6667, 0.165], ["Si", 0.8333, 0.0, 0.165], ["Si", 0.6667, 0.1667, 0.165], ["Si", 0.8333, 0.5, 0.165], ["Si", 0.0, 0.8333, 0.165], ["Si", 0.0, 0.3333, 0.165], ["C", 1.0, 0.5, 0.1787], ["C", 0.1667, 0.8333, 0.1787], ["C", 0.0, 0.0, 0.1787], ["C", 0.1667, 0.3333, 0.1787], ["C", 0.3333, 0.6667, 0.1787], ["C", 0.3333, 0.1667, 0.1787], ["C", 0.5, 0.5, 0.1787], ["C", 0.6667, 0.8333, 0.1787], ["C", 0.5, 1.0, 0.1787], ["C", 0.6667, 0.3333, 0.1787], ["C", 0.8333, 0.6667, 0.1787], ["C", 0.8333, 0.1667, 0.1787], ["Si", 1.0, 0.5, 0.22], ["Si", 0.1667, 0.8333, 0.22], ["Si", 0.0, 0.0, 0.22], ["Si", 0.1667, 0.3333, 0.22], ["Si", 0.3333, 0.6667, 0.22], ["Si", 0.3333, 0.1667, 0.22], ["Si", 0.5, 0.5, 0.22], ["Si", 0.6667, 0.8333, 0.22], ["Si", 0.5, 1.0, 0.22], ["Si", 0.6667, 0.3333, 0.22], ["Si", 0.8333, 0.6667, 0.22], ["Si", 0.8333, 0.1667, 0.22], ["C", 0.1667, 0.6667, 0.2338], ["C", 0.3333, 0.0, 0.2338], ["C", 0.1667, 0.1667, 0.2338], ["C", 0.3333, 0.5, 0.2338], ["C", 0.5, 0.8333, 0.2338], ["C", 0.5, 0.3333, 0.2338], ["C", 0.6667, 0.6667, 0.2338], ["C", 0.8333, 0.0, 0.2338], ["C", 0.6667, 0.1667, 0.2338], ["C", 0.8333, 0.5, 0.2338], ["C", 0.0, 0.8333, 0.2338], ["C", 0.0, 0.3333, 0.2338], ["H", 0.1667, 0.6667, 0.2572], ["H", 0.3333, 0.0, 0.2572], ["H", 0.1667, 0.1667, 0.2572], ["H", 0.3333, 0.5, 0.2572], ["H", 0.5, 0.8333, 0.2572], ["H", 0.5, 0.3333, 0.2572], ["H", 0.6667, 0.6667, 0.2572], ["H", 0.8333, 0.0, 0.2572], ["H", 0.6667, 0.1667, 0.2572], ["H", 0.8333, 0.5, 0.2572], ["H", 0.0, 0.8333, 0.2572], ["H", 0.0, 0.3333, 0.2572], ["O", 0.8303, 0.1417, 0.6343], ["Ti", 0.6249, 0.2181, 0.723], ["O", 0.3021, 0.3212, 0.6856], ["In", 0.6639, 0.666, 0.704], ["N", 0.3513, 0.8415, 0.907], ["N", 0.185, 0.328, 0.857], ["Ti", 0.8139, 0.9844, 0.6623], ["In", 0.3487, 0.5221, 0.8351], ["N", 0.7847, 0.3295, 0.6943], ["In", 0.4891, 0.3552, 0.658], ["Ti", 0.8172, 0.4947, 0.6652], ["N", 0.83, 0.666, 0.9635], ["In", 0.8275, 0.9978, 0.9364], ["In", 0.3118, 0.1708, 0.72], ["N", 0.3404, 0.6883, 0.9628], ["O", 0.7359, 0.3774, 0.8243], ["O", 0.653, 0.9896, 0.9133], ["In", 0.6967, 0.1933, 0.9314], ["Ti", 0.3485, 0.8498, 0.9471], ["In", 0.9537, 0.4849, 0.7227], ["N", 0.6755, 0.9757, 0.6864], ["O", 0.7921, 0.2768, 0.7515], ["O", 0.2307, 0.8605, 0.8521], ["In", 0.5089, 0.3415, 0.9372], ["O", 0.6605, 0.5307, 0.9135], ["In", 0.9837, 0.8794, 0.8808], ["O", 0.3406, 0.3561, 0.9139], ["N", 0.1203, 0.4664, 0.6956], ["O", 0.6765, 0.8419, 0.6339], ["Ti", 0.6942, 0.6777, 0.9417], ["O", 0.9165, 0.9808, 0.8491], ["Ti", 0.1868, 0.5983, 0.7777], ["O", 0.8564, 0.1638, 0.8229], ["In", 0.943, 0.3061, 0.6658], ["O", 0.9986, 0.4966, 0.9636], ["O", 0.8396, 0.6579, 0.6356], ["O", 0.1263, 0.4077, 0.7898], ["O", 0.2364, 0.9679, 0.7414], ["O", 0.8175, 0.1565, 0.9639], ["O", 0.4774, 0.1715, 0.6933], ["O", 0.5265, 0.1964, 0.9072], ["O", 0.1708, 0.0265, 0.6839], ["O", 0.1652, 0.8303, 0.6358], ["O", 0.42, 0.2095, 0.8535], ["O", 0.4538, 0.4595, 0.7995], ["Ti", 0.6419, 0.6323, 0.8804], ["In", 0.4334, 0.256, 0.7933], ["In", 0.4689, 0.6139, 0.7694], ["N", 0.9722, 0.6409, 0.6883], ["Ti", 0.1818, 0.6824, 0.8759], ["O", 0.5128, 0.5163, 0.9638], ["Ti", 0.7317, 0.9659, 0.8392], ["O", 0.6652, 0.3266, 0.9632], ["In", 0.4974, 0.8104, 0.6621], ["O", 0.3341, 0.175, 0.9628], ["N", 0.9746, 0.4815, 0.6378], ["O", 0.8156, 0.8162, 0.9129], ["O", 0.8345, 0.8448, 0.6856], ["O", 0.6732, 0.8765, 0.8049], ["O", 0.3268, 0.6665, 0.635], ["O", 0.4935, 0.9826, 0.6348], ["In", 0.1592, 0.1634, 0.9356], ["In", 0.3377, 0.0136, 0.8861], ["O", 0.5108, 0.1129, 0.8024], ["O", 0.0023, 0.998, 0.6349], ["In", 0.1531, 0.6401, 0.6632], ["O", 0.0518, 0.5597, 0.8485], ["N", 0.3033, 0.6276, 0.7436], ["O", 0.5, 0.5177, 0.6334], ["O", 0.6461, 0.7988, 0.864], ["In", 0.0955, 0.234, 0.7642], ["O", 0.5194, 0.6784, 0.9108], ["Ti", 0.16, 0.1785, 0.6597], ["O", 0.9011, 0.0439, 0.7576], ["Ti", 0.2879, 0.4823, 0.7085], ["O", 0.2733, 0.3409, 0.7385], ["N", 0.6626, 0.7486, 0.7461], ["O", 0.3742, 0.6729, 0.8042], ["Ti", 0.3152, 0.2742, 0.8756], ["N", 0.577, 0.0018, 0.855], ["O", 0.0261, 0.5874, 0.7621], ["In", 0.3133, 0.528, 0.9332], ["O", 0.5032, 0.0096, 0.9648], ["O", 0.9885, 0.1702, 0.913], ["O", 0.9876, 0.143, 0.6803], ["O", 0.0517, 0.7336, 0.8988], ["O", 0.9995, 0.0074, 0.9638], ["In", 0.0627, 0.1657, 0.8268], ["O", 0.6754, 0.8243, 0.965], ["In", 0.6372, 0.232, 0.8609], ["In", 0.7197, 0.9727, 0.73], ["O", 0.3572, 0.6966, 0.8617], ["O", 0.5147, 0.2749, 0.7475], ["O", 0.2523, 0.806, 0.7892], ["O", 0.4892, 0.485, 0.8633], ["O", 0.9404, 0.7673, 0.7994], ["O", 0.6673, 0.3485, 0.6353], ["In", 0.7382, 0.2248, 0.7942], ["O", 0.3262, 0.8295, 0.686], ["O", 0.5538, 0.0235, 0.7382], ["O", 0.1562, 0.5319, 0.9043], ["O", 0.6554, 0.4907, 0.6863], ["N", 0.1859, 0.1322, 0.7933], ["In", 0.8144, 0.8391, 0.7802], ["O", 0.1532, 0.3114, 0.634], ["O", 0.8107, 0.3041, 0.8917], ["N", 0.3214, 0.1685, 0.6362], ["O", 0.4569, 0.6306, 0.6918], ["O", 0.8143, 0.6738, 0.8609], ["N", 0.1824, 0.0786, 0.893], ["In", 0.3398, 0.8473, 0.7322], ["In", 0.149, 0.9207, 0.7833], ["In", 0.9981, 0.8269, 0.6654], ["O", 0.185, 0.3435, 0.963], ["In", 0.3488, 0.0126, 0.6607], ["O", 0.1741, 0.8328, 0.9638], ["In", 0.8945, 0.5933, 0.8294], ["In", 0.9883, 0.6498, 0.9392], ["Ti", 0.5217, 0.839, 0.8897], ["In", 0.0152, 0.3334, 0.8844], ["In", 0.4061, 0.8848, 0.8231]]}, "definitions": "The barrier for holes is the channel's valence edge less the insulator's, and that for electrons is the insulator's conduction edge less the channel's. By our own rule, the glass's valence edge passes over one filled level for every 20 anions, which in oxides usually puts it 0.2 to 0.7 eV under the highest, and with nitrogen can put it further. Its conduction edge passes over up to as many empty levels that are spread over fewer than ten atoms.", "run_times": ["r²SCAN and HSE06 on the channel's crystal (8 atoms): 8 s on 16 vCPUs (Intel Xeon).", "melt, quench and vibrations of the glass with PET-MAD, 6 runs (115 atoms): 1,925 to 2,757 s each on 4 vCPUs (AMD EPYC).", "r²SCAN relaxation of the glass in the DFT code, 6 runs (115 atoms): 213 to 1,446 s each on 16 vCPUs (AMD EPYC, Intel Xeon).", "levels of the glass in the DFT code, once with HSE06 and twice with dielectric-dependent PBE0, 6 runs (115 atoms): 606 to 698 s each on 16 vCPUs (Intel Xeon).", "melt and quench of the insulator on the channel with PET-MAD, 10 runs (289 atoms): 1,026 to 1,670 s each on 16 vCPUs (AMD EPYC).", "r²SCAN relaxation of the stack in the DFT code, 10 runs (385 atoms): 183 to 793 s each on 16 vCPUs (AMD EPYC, Intel Xeon)."]}